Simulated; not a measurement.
{"formula": "AgCd2ZnF8", "space_group": "P-1", "property": "refractive index and optical absorption", "method": {"name": "r²SCAN by independent particles, moved to HSE06's gap, without excitons, local fields, phonons or spin–orbit coupling", "program": "dft", "known_error": "We have no test on magnets, and in our tests on 54 other crystals with direct gaps over 1.2 eV, it missed the refractive index measured below the gap by 3% on average."}, "notes": ["The onsets share the error of HSE06's gap. We have no test on such magnets, and in our tests on 44 magnetic insulators of 3d metals HSE06 missed the measured gap by 0.7 eV on average.", "The remaining notes are on the crystal's structure and ground state.", "r²SCAN can choose the wrong magnetic order, or give one to a crystal that really has none."], "caution": "Some of these results are doubtful; see the notes after them.", "values": {"refractive_index_at_long_wavelengths": 1.62, "electronic_permittivity": 2.63, "refractive_index_at_589_nm": 1.67, "refractive_index_at_589_nm_by_polarisation": {"at 50° from b": 1.55, "at 33° from c": 1.7, "at 42° from a": 1.75}, "birefringence_at_long_wavelengths": 0.137, "birefringence_at_589_nm": 0.199, "abbe_number": 11, "onset_of_direct_absorption_at_1_per_μm_eV": 2.92, "onset_above_band_gap_eV": 0.05, "onset_of_direct_absorption_at_10_per_μm_eV": 3.11, "direct_absorption_at_589_nm_per_μm": 0, "efficiency_of_an_ideal_solar_cell_0.5_μm_thick_by_direct_absorption_percent": 5.4}, "structure": {"cell": {"a": 4.902, "b": 4.951, "c": 6.961, "alpha": 87.4, "beta": 88.36, "gamma": 88.98}, "sites": [["Ag", "1a", 0, 0, 0], ["Cd", "2i", 0.4907, 0.5008, 0.7414], ["Zn", "1b", 0, 0, 0.5], ["F", "2i", 0.1684, 0.2224, 0.2865], ["F", "2i", 0.1666, 0.1906, 0.7409], ["F", "2i", 0.3119, 0.7323, 0.4937], ["F", "2i", 0.3219, 0.7144, 0.9992]], "relaxed_in": "r²SCAN", "starting_structure": "a calculated one from the Alexandria database"}, "ground_state": {"method": "r²SCAN", "program": "dft", "energy_above_hull_meV_per_atom": 47, "magnetic_order": "antiferromagnetic"}, "notes_on_the_results": {"notes": ["Every transition is moved up by 1.78 eV, which makes the least direct gap 2.90 eV, as in HSE06. The band gap in HSE06 is 2.87 eV, and without phonons nothing is absorbed between the two.", "The transition across r²SCAN's least direct gap is forbidden or nearly so: its Kane energy 2|p|²/m is under 0.01 eV. No transition at that point up to 3.0 eV higher has a mean Kane energy of 1 eV.", "Some polarisation reaches 1 per μm at 2.90 eV, and at 3.06 eV all of them do, a spread of 0.16 eV. The first polarisation lies at 7° from c and the last at 43° from b, 81° apart.", "Up to 10 eV, the mean ε₂, smoothed by 0.1 eV, has peaks of 1.3 at 3.3 eV, 0.92 at 5.6 eV and 1.0 at 6.2 eV.", "Sunlight (AM1.5G) offers 2.6 mA/cm² above the band gap of 2.87 eV, of which a film 500 nm thick on a mirror, with no reflection at its front, absorbs 2.3. With only the radiative loss of a perfect absorber with that gap, a film's efficiency would be 5.4%. That is as uncertain as the absorption near the edge.", "The shift exceeds the gap that it corrects, so the strength of the absorption near the edge is uncertain. Where that absorption is strong, the index is uncertain too, even at long wavelengths. In a magnet one shift for all transitions is crude, and those within an ion's own shell, which colour many such crystals, are missing.", "The remaining notes are on the crystal's structure and ground state.", "Without a U, the gap in r²SCAN of a compound with moments on an open d shell can be several times too narrow."]}, "run_times": {"this_property": ["HSE06 single point with band energies (24 atoms, 30 k-points, bands at 8 k-points, spin-polarised): 96 s on 16 vCPUs (Intel Xeon).", "r²SCAN single point with independent-particle optics (24 atoms, 120 k-points, 30-point k-mesh for the optics, 200 bands, k·p interpolation between the k-points, spin-polarised): 2.0 min on 16 vCPUs (Intel Xeon).", "r²SCAN single point with independent-particle optics (24 atoms, 120 k-points, 1 k-point for the optics, 31 empty bands, spin-polarised): 78 s on 16 vCPUs (Intel Xeon).", "Together these used 79 vCPU-minutes."]}}